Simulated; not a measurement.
{"material": "amorphous Ni₆₄Al₂₀P₁₆", "nominal_atomic_percent": {"Al": 20.0, "Ni": 64.0, "P": 16.0}, "how_its_cells_were_made": "The learned potential PET-MAD-S 1.6 cooled 6 melts of about 100 atoms (starting temperature 1600 to 1900 K) at 18 to 21 K/ps, with its pressure corrected to DFT's, to 45% of their starting temperature, and then to 300 K in a few ps. VASP, in r²SCAN at one k-point, without spin, then relaxed each glass's atoms and volume at 0 K. So fast a quench leaves more disorder than a real glass has, and the composition may really crystallise or unmix.", "cell": "Number 3 of 6. One cell's values scatter about the glass's.", "atoms_in_the_cell": {"Al": 20, "Ni": 64, "P": 16}, "structure": {"method": "A learned potential's quench, relaxed in r²SCAN by VASP.", "cubic_cell_side_angstrom": 10.478, "positions_angstrom": {"Al": [[2.25, 2.68, 3.55], [8.57, 5.81, 8.02], [8.86, 9.9, 6.33], [1.92, 4.48, 1.43], [7.82, 4.87, 0.22], [4.09, 5.01, 3.08], [8.97, 8.73, 10.46], [2.45, 8.05, 7.9], [6.7, 7.9, 7.07], [4.66, 1.21, 6.19], [10.01, 5.62, 2.05], [4.95, 9.01, 4.78], [8.54, 9.19, 2.69], [2.53, 2.06, 8.39], [5.71, 2.73, 2.05], [9.2, 3.06, 8.05], [6.77, 1.76, 8.03], [9.96, 7.45, 6.03], [1.54, 10.47, 2.62], [4.17, 6.98, 6.37]], "Ni": [[3.34, 8.99, 2.82], [7.75, 4.01, 6.35], [0.52, 9.29, 7.06], [0.2, 8.29, 1.91], [2.58, 2.5, 6.02], [9.53, 7.14, 3.77], [6.56, 10.33, 6.24], [0.33, 1.37, 7.14], [3.51, 7.01, 4.15], [0.3, 2.83, 5.17], [8.91, 4.61, 4.07], [6.4, 5.1, 2.22], [4.57, 0.92, 8.56], [9.0, 0.34, 8.66], [0.51, 6.63, 8.05], [9.78, 0.8, 2.72], [5.71, 6.05, 4.74], [0.74, 8.54, 9.57], [8.44, 1.74, 6.2], [4.53, 9.2, 7.17], [10.09, 4.03, 0.32], [2.83, 3.9, 9.8], [9.73, 6.44, 10.18], [6.62, 9.71, 8.71], [2.55, 0.12, 7.12], [4.25, 8.2, 0.66], [7.43, 8.45, 4.75], [0.23, 10.46, 0.51], [5.67, 0.7, 3.95], [1.69, 2.03, 1.19], [7.26, 7.12, 9.52], [8.0, 0.36, 4.3], [5.39, 0.56, 0.35], [0.12, 3.29, 2.7], [3.67, 4.78, 5.46], [2.43, 8.86, 5.38], [0.01, 9.37, 4.39], [5.68, 7.64, 2.78], [1.75, 6.59, 5.9], [2.76, 10.4, 10.23], [2.93, 5.47, 7.85], [6.94, 2.84, 4.21], [8.2, 3.16, 2.06], [8.06, 7.04, 1.57], [7.25, 0.75, 1.96], [3.16, 0.52, 4.51], [10.03, 5.03, 6.25], [1.34, 5.19, 3.8], [5.92, 5.61, 7.19], [5.36, 3.08, 10.1], [2.4, 6.58, 10.03], [2.35, 6.72, 2.06], [4.5, 2.79, 4.22], [0.32, 2.04, 9.53], [4.61, 3.31, 7.5], [6.98, 4.1, 8.64], [8.07, 2.44, 10.15], [4.75, 7.15, 8.83], [3.8, 1.07, 2.26], [6.69, 8.98, 0.84], [7.96, 6.27, 5.73], [4.27, 5.39, 0.68], [8.95, 8.24, 8.12], [1.03, 3.76, 7.86]], "P": [[5.3, 9.85, 2.31], [0.91, 5.11, 9.5], [5.7, 3.95, 5.66], [4.55, 9.36, 9.33], [9.82, 1.99, 0.99], [9.0, 2.35, 4.09], [1.33, 7.51, 3.9], [1.17, 0.49, 5.36], [2.06, 8.44, 0.78], [3.65, 1.98, 0.26], [4.79, 4.93, 9.01], [5.97, 6.76, 0.72], [1.62, 4.46, 5.94], [7.58, 0.33, 10.32], [0.94, 0.08, 8.82], [7.52, 6.38, 3.61]]}}, "density": {"method": "The volume that VASP's r²SCAN gave after the learned potential's quench.", "known_error": "Against 31 measured amorphous metals it was 3% high on average, and its root-mean-square error in a change was 9%.", "g_per_cm3": 6.92}, "resistivity": {"method": "Calculated by the Kubo–Greenwood formula, in r²SCAN without spin, by our plane-wave PAW DFT code, at 500 eV on a shifted 3×3×3 mesh. The formula's delta function is broadened to a half-width of 0.1 eV at 1/e of its height. The conductivity is averaged over the axes. The structure is VASP's relaxed one, with no thermal motion, so the temperature enters only by the Fermi function. Spin–orbit coupling, localisation beyond the cell, and a real sample's impurities, voids and surfaces are left out.", "known_error": "It narrowly missed our bar on 93 measured amorphous metals with under 40% of Mn, Fe and Co. It was about 10% low on average, and the root-mean-square error of the logarithm was 26% (32% among films), against 53% for one constant. By a split made afterwards, the 71 that are based on transition metals give 21% against 28%, with 83% of clearly different pairs in the right order, where our bar is 85%. All ten that measure over 300 µΩ cm came out at 0.4 to 0.7 of that. Only one of the 93 held nitrogen, and none was a boride or phosphide of an early transition metal.", "at_300_k_microohm_cm": 161.0, "at_other_broadenings_microohm_cm": {"0.05 eV": 172.0, "0.2 eV": 157.0, "0.4 eV": 161.0}, "notes_on_the_results": {"cautions": ["Among the checked alloys that were calculated at 100 to 200 µΩ cm, one constant did as well as this method (22%), so a small difference from another such alloy may not be real."]}}, "density_of_states": {"method": "Our sums over the same levels, in r²SCAN without spin, by our plane-wave PAW DFT code, each broadened by exp(−x²/s²) with s = 0.15 eV, and counting both spins.", "known_error": "It wasn't checked against measurements. A measured Sommerfeld coefficient is larger than the bare one, by the electrons' coupling to vibrations and spins.", "at_the_fermi_level_per_ev_and_atom": 0.45}, "run_times": ["r²SCAN ground state and Kubo–Greenwood sums in our DFT code (100 atoms): 172 s on 16 vCPUs (AMD EPYC)."]}